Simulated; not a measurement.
{"formula": "RbTlMgBr6", "space_group": "P312", "property": "effective masses", "method": {"name": "r²SCAN+rVV10 without spin–orbit coupling or phonons, as the bare bands' conductivity masses, averaged over each edge's carriers at 300 K", "program": "The DFT code and BoltzTraP2 26.3.1", "known_error": "We have no test on bands as narrow as its holes', whose masses depend strongly on the functional, and whose real carriers often hop as small polarons, while in our tests the electrons' masses of 12 semiconductors were 8% off HSE06's."}, "notes": ["A carrier's mass is the harmonic mean over directions.", "The distance to the next band is the least at one k-point, among the states within 0.1 eV of the edge.", "Spin–orbit coupling on its heavy atoms can change the masses markedly.", "Coordinates of k are in the reciprocal axes of the conventional cell.", "The remaining notes are on the crystal's structure and ground state.", "The gap of a halide in r²SCAN+rVV10 is typically 25 to 35% too narrow, by our tests.", "With spin–orbit coupling a gap in r²SCAN+rVV10 is usually too narrow, so it needn't be nearer the real one than the gap without."], "structure": {"cell": {"a": 6.996, "c": 7.454}, "sites": [["Rb", "1a", 0, 0, 0], ["Tl", "1d", "1/3", "2/3", 0.5], ["Mg", "1f", "2/3", "1/3", 0.5], ["Br", "6l", 0.3755, 0.01, 0.2886]], "relaxed_in": "r²SCAN+rVV10", "starting_structure": "a calculated one from the Alexandria database"}, "values": {"electron_mass_mₑ": 0.85, "electron_masses_by_direction_mₑ": {"in the ab plane": 0.79, "along c": 0.99}, "electron_density_of_states_mass_mₑ": 0.76, "effective_density_of_conduction_states_at_300_K_per_cm3": 1.7e+19, "conduction_bottom_at": "Γ", "distance_to_the_next_conduction_band_eV": 3.53, "hole_mass_mₑ": 4.2, "hole_masses_by_direction_mₑ": {"in the ab plane": 2.9, "along c": 46}, "hole_density_of_states_mass_mₑ": 12, "effective_density_of_valence_states_at_300_K_per_cm3": 1e+21, "valence_top_at": "near k = (0, 0, 0.33)", "distance_to_the_next_valence_band_eV": 0.0}, "ground_state": {"method": "r²SCAN+rVV10", "program": "dft", "energy_above_hull_meV_per_atom": 29, "magnetic_order": "none"}, "run_times": {"this_property": ["r²SCAN+rVV10 single point with band energies, 2 runs (9 atoms, 48 k-points): 6 s (bands at 1 k-point) and 12 s (bands at 33 k-points) on 4 vCPUs.", "r²SCAN+rVV10 single point with band energies, 4 runs (9 atoms, 48 k-points): from 8 s (bands at 264 k-points) to 20 s (bands at 320 k-points) on 16 vCPUs, summing to 50 s.", "BoltzTraP2, band interpolation and Boltzmann transport (9 atoms, 8 bands, 449 irreducible k-points): 6 s on 4 vCPUs (AMD EPYC).", "Together these used 15 vCPU-minutes."]}}